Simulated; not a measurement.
{"formula": "C26H18Br2N2Ni", "space_group": "P-1", "property": "electric field gradients and quadrupole couplings", "method": {"name": "r²SCAN+rVV10", "program": "our DFT code", "known_error": "In our tests on 74 crystals, 83 quadrupole couplings of various elements lay typically 10% from the measured ones, and within 25% four times in five, though small ones can be far off."}, "notes": ["The gradients are for atoms at rest. Vzz is the tensor's principal value of largest size. A coupling is the size of eQVzz/h, for the isotope's tabulated quadrupole moment Q (Stone, IAEA, INDC(NDS)-0833, 2021). A site's number counts its element's sites in the structure's order.", "The gradient at Ni is less sure than the known error says. In our repeats of gradients over 0.3 × 10²¹ V/m² that passed our other checks, our DFT code's and VASP's sizes differed by over a quarter at 17 of 48 sites of Ni and 12 of 44 of Ir, against 4% of all others.", "Our tests had no ²H, and no ¹⁴N in a molecule. Where water or a CH₃, NH₃ or NH₄ group turns, a measured coupling is an average, and can be far smaller.", "The remaining notes are on the crystal's structure and ground state.", "In a crystal of molecules, the gap in r²SCAN+rVV10 was typically 35 to 45% narrower than by G₀W₀ in our tests."], "caution": "Some of these results are doubtful; see the notes after them.", "structure": {"cell": {"a": 8.416, "b": 8.728, "c": 9.369, "alpha": 66.41, "beta": 71.68, "gamma": 59.61}, "sites": [["N", "2i", 0.1699, 0.143, 0.6768], ["H", "2i", 0.0572, 0.8865, 0.6438], ["H", "2i", 0.0991, 0.7105, 0.9222], ["H", "2i", 0.1588, 0.7194, 0.4472], ["H", "2i", 0.2472, 0.3663, 1.0034], ["H", "2i", 0.266, 0.0034, 0.4499], ["H", "2i", 0.3472, 0.1998, 0.8109], ["H", "2i", 0.4326, 0.5173, 0.3194], ["H", "2i", 0.425, 0.1073, 0.1834], ["H", "2i", 0.4909, 0.6364, 0.8798], ["Ni", "1a", 0, 0, 0], ["C", "2i", 0.1017, 0.0878, 0.8027], ["C", "2i", 0.123, 0.7357, 0.6792], ["C", "2i", 0.146, 0.6371, 0.8358], ["C", "2i", 0.1786, 0.6422, 0.5692], ["C", "2i", 0.2281, 0.4442, 0.8817], ["C", "2i", 0.2558, 0.4478, 0.6153], ["C", "2i", 0.2597, 0.2042, 0.5313], ["C", "2i", 0.2827, 0.3502, 0.7726], ["C", "2i", 0.3042, 0.3514, 0.4989], ["C", "2i", 0.3017, 0.117, 0.419], ["C", "2i", 0.3937, 0.4064, 0.3478], ["C", "2i", 0.3907, 0.1752, 0.2709], ["C", "2i", 0.4368, 0.32, 0.2356], ["Br", "2i", 0.2657, 0.9093, 0.0955]], "relaxed_in": "r²SCAN+rVV10", "starting_structure": "a measured one from the Crystallography Open Database"}, "values": {"sites": {"N": {"Vzz_1e21_V_per_m2": 1.49, "asymmetry": 0.75, "isotope": "14N", "quadrupole_coupling_size_MHz": 0.736, "highest_NQR_line_MHz": 0.69}, "H1": {"Vzz_1e21_V_per_m2": 2.9, "asymmetry": 0.06, "isotope": "2H", "quadrupole_coupling_size_MHz": 0.2, "highest_NQR_line_MHz": 0.153}, "H2": {"Vzz_1e21_V_per_m2": 2.86, "asymmetry": 0.06, "isotope": "2H", "quadrupole_coupling_size_MHz": 0.198, "highest_NQR_line_MHz": 0.152}, "H3": {"Vzz_1e21_V_per_m2": 2.82, "asymmetry": 0.07, "isotope": "2H", "quadrupole_coupling_size_MHz": 0.195, "highest_NQR_line_MHz": 0.15}, "H4": {"Vzz_1e21_V_per_m2": 2.9, "asymmetry": 0.06, "isotope": "2H", "quadrupole_coupling_size_MHz": 0.2, "highest_NQR_line_MHz": 0.153}, "H5": {"Vzz_1e21_V_per_m2": 2.88, "asymmetry": 0.07, "isotope": "2H", "quadrupole_coupling_size_MHz": 0.199, "highest_NQR_line_MHz": 0.153}, "H6": {"Vzz_1e21_V_per_m2": 2.88, "asymmetry": 0.06, "isotope": "2H", "quadrupole_coupling_size_MHz": 0.199, "highest_NQR_line_MHz": 0.152}, "H7": {"Vzz_1e21_V_per_m2": 2.83, "asymmetry": 0.07, "isotope": "2H", "quadrupole_coupling_size_MHz": 0.196, "highest_NQR_line_MHz": 0.15}, "H8": {"Vzz_1e21_V_per_m2": 2.85, "asymmetry": 0.05, "isotope": "2H", "quadrupole_coupling_size_MHz": 0.197, "highest_NQR_line_MHz": 0.15}, "H9": {"Vzz_1e21_V_per_m2": 2.87, "asymmetry": 0.05, "isotope": "2H", "quadrupole_coupling_size_MHz": 0.198, "highest_NQR_line_MHz": 0.151}, "Ni": {"Vzz_1e21_V_per_m2": -12.7, "asymmetry": 0.63, "isotope": "61Ni", "quadrupole_coupling_size_MHz": 49.6, "highest_NQR_line_MHz": 26.4}, "C1": {"Vzz_1e21_V_per_m2": -5.47, "asymmetry": 0.14}, "C2": {"Vzz_1e21_V_per_m2": 2.86, "asymmetry": 0.21}, "C3": {"Vzz_1e21_V_per_m2": 3.03, "asymmetry": 0.15}, "C4": {"Vzz_1e21_V_per_m2": 2.78, "asymmetry": 0.17}, "C5": {"Vzz_1e21_V_per_m2": 3.14, "asymmetry": 0.06}, "C6": {"Vzz_1e21_V_per_m2": 2.34, "asymmetry": 0.6}, "C7": {"Vzz_1e21_V_per_m2": 3.1, "asymmetry": 0.91}, "C8": {"Vzz_1e21_V_per_m2": 2.91, "asymmetry": 0.16}, "C9": {"Vzz_1e21_V_per_m2": 2.46, "asymmetry": 0.45}, "C10": {"Vzz_1e21_V_per_m2": 2.67, "asymmetry": 0.4}, "C11": {"Vzz_1e21_V_per_m2": 3.04, "asymmetry": 0.2}, "C12": {"Vzz_1e21_V_per_m2": 3.02, "asymmetry": 0.06}, "C13": {"Vzz_1e21_V_per_m2": 3.32, "asymmetry": 0.05}, "Br": {"Vzz_1e21_V_per_m2": 45.6, "asymmetry": 0.16, "Vzz_axis": "towards a neighbouring Ni", "isotope": "79Br", "quadrupole_coupling_size_MHz": 340, "highest_NQR_line_MHz": 171}}}, "ground_state": {"method": "r²SCAN+rVV10", "program": "our DFT code", "energy_above_hull_meV_per_atom": 247, "magnetic_order": "none"}, "notes_on_the_results": {"notes": ["By Löwdin's projections, Br's p orbital along the axis of Vzz holds 1.55 electrons, and the two across it 1.94 each on average. These counts move charge from anions to cations, so they compare only between sites with like neighbours, and to about 0.03 electron. In our tests such counts followed large changes of a gradient, but not always those of about 10%.", "Where the asymmetry is near 1, Vzz's sign and axis say little."]}, "run_times": {"this_property": ["Our DFT code, r²SCAN+rVV10 single point with electric field gradients (49 atoms, 80 k-points): 32 s on 16 vCPUs (AMD EPYC).", "Our DFT code, r²SCAN+rVV10 single point (49 atoms, 80 k-points): 41 s on 16 vCPUs (AMD EPYC).", "Together these used 19 vCPU-minutes."]}}